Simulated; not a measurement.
{"formula": "CsRb3Th2Te6", "space_group": "C2/m", "property": "orbital make-up of the electronic states", "method": {"name": "r²SCAN+rVV10, with Löwdin's projections of the states", "program": "our DFT code", "known_error": "In our tests on 61 crystals, our DFT code and VASP agreed within 0.05 eV on a centre and 1 point on a share nine times in ten, but another choice of orbitals often changes a share by 10 to 60% of itself, and typically moves a centre by 0.1 eV, or by 0.3 for an early metal's d and 0.7 for a metal's p."}, "notes": ["Our DFT code projects the states on free atoms' orbitals, made orthogonal by Löwdin's method, and our own script averages over energy, so counts and shares are approximate.", "A shell's centre is the mean energy of the middle 80% of its filled states, over all its element's atoms, and its marks are the means around their 10% and 90% points. Its count includes its share of the bonds, so a formally empty shell has one too.", "Energies are from the valence-band top, and states are counted down to −12 eV, or −17 for Cs 5p, Rb 4p, Th 6d, Te 5s and Te 5p. A shell may have gaps between its marks, so its centre is a mean and needn't be a level. Weight in a distant band can pull a mark far out, and the centre too.", "The shares of the highest filled and the lowest empty state are means over any states that are degenerate with them. Those within 0.3 eV can differ, since a flatter band nearby can outweigh that state.", "In reality the 5f states of Th are much changed by spin–orbit coupling and by correlation, which are left out, so their figures are only a rough guide.", "The rest of the states lies in shells that aren't named, such as most elements' outer s, or in no orbital, as between the atoms. Most metals' empty p shells aren't projected on, so their neighbours' counts and shares take in part of that weight.", "The empty d shell of Cs isn't projected on, so the other atoms' shares take in part of that weight.", "The d shell of Th is wide enough to take in part of the neighbours' states, so its weight in the filled states can be too high.", "The f shell of Th is empty in the free atom, so its count is mixed in from other states, and its weight in the filled states depends much on the projection.", "r²SCAN puts the empty f levels of Th too low, so their share of the lowest empty states can be too high.", "These states are calculated without spin–orbit coupling, which would split Cs 5p, Rb 4p, Te 5p, Th 5f and Th 6d.", "The remaining notes are on the crystal's structure and ground state.", "The gap in r²SCAN+rVV10 is typically 20 to 30% too narrow, by our tests.", "With spin–orbit coupling a gap in r²SCAN+rVV10 is usually too narrow, so it needn't be nearer the real one than the gap without."], "values": {"filled_shells": {"Cs 5p": {"electrons_per_atom": 6.0, "centre_eV": -7.85, "lower_mark_eV": -8.3, "upper_mark_eV": -7.6}, "Rb 4p": {"electrons_per_atom": 6.0, "centre_eV": -11.13, "lower_mark_eV": -11.5, "upper_mark_eV": -10.3}, "Th 6d": {"electrons_per_atom": 2.4, "centre_eV": null, "lower_mark_eV": null, "upper_mark_eV": -0.9}, "Th 5f": {"electrons_per_atom": 0.6, "centre_eV": -0.96, "lower_mark_eV": -3.1, "upper_mark_eV": -0.4}, "Te 5s": {"electrons_per_atom": 1.7, "centre_eV": -9.87, "lower_mark_eV": -10.5, "upper_mark_eV": -8.9}, "Te 5p": {"electrons_per_atom": 4.8, "centre_eV": -1.38, "lower_mark_eV": -2.6, "upper_mark_eV": -0.4}}, "shares_within_0.3_eV_of_the_valence_band_top_percent": {"Te 5p": 86, "Th 6d": 6, "Th 5f": 5, "the rest": 3}, "shares_within_0.3_eV_of_the_conduction_band_bottom_percent": {"Th 6d": 67, "Th 5f": 10, "Te 5p": 8, "Te 5s": 1, "the rest": 15}, "shares_of_the_highest_filled_state_percent": {"Te 5p": 83, "Th 6d": 10, "Th 5f": 5, "the rest": 2}, "shares_of_the_lowest_empty_state_percent": {"Th 6d": 71, "Te 5p": 6, "Th 5f": 4, "the rest": 19}}, "structure": {"cell": {"a": 21.647, "b": 4.71, "c": 10.373, "beta": 104.12}, "sites": [["Cs", "2a", 0, 0, 0], ["Rb", "2c", 0, 0, 0.5], ["Rb", "4i", 0.3477, 0, 0.1652], ["Th", "4i", 0.3318, 0, 0.6627], ["Te", "4i", 0.1791, 0, 0.14], ["Te", "4i", 0.1776, 0, 0.5557], ["Te", "4i", 0.4731, 0, 0.725]], "relaxed_in": "r²SCAN+rVV10", "starting_structure": "a calculated one from the Alexandria database"}, "ground_state": {"method": "r²SCAN+rVV10", "program": "our DFT code", "energy_above_hull_meV_per_atom": 43, "magnetic_order": "none"}, "notes_on_the_results": {"notes": ["Part of Th 6d lies far down, among the s bands, which pull its lower mark down to −8.7 eV, and can pull its centre too, which comes out at −2.48 eV, so neither is given as a value.", "The highest energy at which Cs 5p holds most of the states is −7.53 eV, and the next band begins 4.40 eV above that. The highest energy at which Rb 4p holds most of the states is −10.38 eV, with no empty range between that and the next filled states."]}, "run_times": {"this_property": ["Our DFT code, r²SCAN+rVV10 single point with density of states (12 atoms, 108 k-points, 864-point k-mesh for the density of states): 53 s on 16 vCPUs (AMD EPYC)."]}}